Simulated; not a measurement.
{"formula": "NiRh3Ga2", "space_group": "P4/mmm", "property": "plasma frequency and Fermi velocity", "method": {"name": "r²SCAN", "program": "The DFT code and BoltzTraP2 26.3.1", "known_error": "In our tests on 28 metals, its plasma frequencies missed the measured ones by 13% in the median and were mostly too high, most of all in the magnets Fe and FeSn, at 1.7 and 2.6 times the measured."}, "notes": ["BoltzTraP2 interpolated the bands from 234 irreducible k-points. The sums over the Fermi surface are at 300 K, without spin–orbit coupling. The plasma frequency is Drude's, unscreened. All electrons are taken to have one mean free path λ, which isn't calculated. Correlations that make electrons heavier are left out.", "These are the figures of the magnetic order that is given, and can change much with that order.", "The remaining notes are on the crystal's structure and ground state.", "r²SCAN can give a metal moments that are too large, or that the real one lacks, and can choose the wrong order."], "structure": {"cell": {"a": 2.989, "c": 8.843}, "sites": [["Ni", "1a", 0, 0, 0], ["Rh", "1d", 0.5, 0.5, 0.5], ["Rh", "2h", 0.5, 0.5, 0.1645], ["Ga", "2g", 0, 0, 0.3263]], "relaxed_in": "r²SCAN", "starting_structure": "a calculated one from the Alexandria database"}, "values": {"plasma_frequency_eV": 4.21, "rms_fermi_velocity_1e5_m_per_s": 4.55, "resistivity_times_mean_free_path_1e-16_ohm_m2": 16.6, "lowest_plasma_frequency_eV": 3.67, "highest_plasma_frequency_eV": 4.45, "resistivity_times_mean_free_path_along_best_axis_1e-16_ohm_m2": 13.9, "resistivity_times_mean_free_path_along_worst_axis_1e-16_ohm_m2": 27.3, "spin_polarisation_of_current_percent": 44}, "ground_state": {"method": "r²SCAN", "program": "dft", "energy_above_hull_meV_per_atom": 52, "magnetic_order": "ferromagnetic"}, "notes_on_the_results": {"notes": ["The plasma frequency is 4.45 eV in the ab plane and 3.67 along c, with a root mean square of 4.21.", "The resistivity times λ is 13.9 × 10⁻¹⁶ Ω m² in the ab plane and 27.3 along c, with a harmonic mean of 16.6.", "The mean plasma frequency is 3.57 eV for the majority spin and 2.23 eV for the minority spin, which add in squares. In these sums the two spins have 0.08 and 0.35 states per eV and atom, with root-mean-square velocities of 8.80 and 2.68 × 10⁵ m/s. With one relaxation time, the current's spin polarisation is 44%, in favour of the majority spin.", "The remaining notes are on the crystal's structure and ground state.", "The crystal lies 52 meV per atom above another structure of this formula, one built by analogy with a form of TmRh₃Ga₂, in space group P-3m1."]}, "run_times": {"this_property": ["r²SCAN single point with band energies (6 atoms, 1,152 k-points, bands at 105 k-points, spin-polarised): 61 s on 4 vCPUs (Intel Xeon).", "r²SCAN single point with band energies, 2 runs (6 atoms, 1,152 k-points, spin-polarised): 9 s (bands at 234 k-points) and 16 s (bands at 320 k-points) on 16 vCPUs (AMD EPYC).", "BoltzTraP2, band interpolation and Boltzmann transport, 2 runs (6 atoms, 15 bands): 18 s (234 irreducible k-points) and 19 s (105 irreducible k-points) on 4 vCPUs (Intel Xeon).", "Together these used 13 vCPU-minutes."]}}